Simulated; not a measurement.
{"formula": "BaPtH4", "space_group": "Immm", "property": "phonon spectrum", "method": {"name": "harmonic phonons by finite displacements in r²SCAN", "program": "The DFT code for the forces and phonopy 4.13 for the interpolation, with our own scripts for the force constants and sums", "known_error": "In our tests of r²SCAN on insulators without moments, the highest optical frequency at Γ, without any longitudinal shift, was typically 1.3% from the measured one (91 crystals) and the entropy at 298 K 1.2% (62), with nine in ten within about 6 and 4%, but one soft polar mode was 30% too low."}, "notes": ["The force constants are from frozen waves at 12 distinct wavevectors, on a superlattice that is at least 13 Å across.", "The LO–TO splitting is from Born charges and ε∞ found by perturbation theory with r²SCAN.", "The sums over the modes are given whether or not the crystal survives to each temperature, and leave out anharmonicity and thermal expansion.", "An instability between the calculated wavevectors could be missed, as could a weak one to a uniform strain.", "The Debye temperature is that of a Debye spectrum with the same mean frequency, and can lie far from the usual one, which rests on the sound waves.", "The dispersion's lines are in the reciprocal axes of the conventional cell, and run from Γ up to the wave that doubles the primitive cell. A point with * is interpolated, which is least sure for the lowest branches, and can make a real mode imaginary. At ζ = 0 the longitudinal modes have their shift for that direction.", "Wavevectors q are in the reciprocal axes of the conventional cell.", "The values leave out spin–orbit coupling.", "The remaining notes are on the crystal's structure and ground state.", "The gap in r²SCAN is typically 20 to 30% too narrow, by our tests.", "With spin–orbit coupling a gap in r²SCAN is usually too narrow, so it needn't be nearer the real one than the gap without."], "structure": {"cell": {"a": 4.562, "b": 5.042, "c": 7.422}, "sites": [["Ba", "2a", 0, 0, 0], ["Pt", "2c", 0.5, 0.5, 0], ["H", "8l", 0, 0.2337, 0.3462]], "relaxed_in": "r²SCAN", "starting_structure": "a calculated one from the Alexandria database"}, "values": {"has_imaginary_modes": false, "highest_frequency_cm-1": 2130, "optical_frequencies_at_gamma_cm-1": [83, 86, 99, 485, 488, 499, 848, 870, 874, 909, 937, 1691, 1757, 2125, 2126], "frequencies_at_zone_boundary_cm-1": {"q = (1/2, 1/2, 0)": [43, 51, 71, 84, 91, 99, 429, 473, 496, 859, 866, 887, 907, 941, 1731, 1767, 2122, 2124], "q = (0, 0, 1)": [43, 54, 74, 81, 87, 102, 367, 396, 465, 871, 872, 898, 918, 942, 1753, 1791, 2116, 2124], "q = (0, 1/2, 1/2)": [46, 67, 68, 81, 87, 115, 364, 476, 480, 856, 863, 892, 908, 942, 1728, 1800, 2120, 2125], "q = (1/2, 0, 1/2)": [55, 59, 63, 73, 96, 127, 422, 426, 475, 860, 863, 887, 915, 941, 1728, 1785, 2120, 2123]}, "dispersion_cm-1": {"(ζ, 0, 0)": {"ζ = 0": [0, 0, 0, 83, 86, 148, 485, 488, 499, 848, 870, 877, 909, 937, 1691, 1757, 2125, 2126], "ζ = 1/4*": [16, 27, 55, 75, 83, 139, 464, 481, 483, 852, 868, 882, 911, 938, 1703, 1764, 2124, 2124], "ζ = 1/2": [45, 52, 66, 80, 88, 125, 412, 430, 473, 861, 866, 889, 915, 939, 1724, 1778, 2120, 2124], "ζ = 3/4*": [51, 68, 71, 80, 84, 107, 376, 398, 467, 868, 869, 896, 918, 941, 1745, 1788, 2117, 2126], "ζ = 1": [43, 54, 74, 81, 87, 102, 367, 396, 465, 871, 872, 898, 918, 942, 1753, 1791, 2116, 2124]}, "(0, ζ, 0)": {"ζ = 0": [0, 0, 0, 86, 99, 130, 485, 488, 499, 848, 870, 874, 909, 938, 1757, 1782, 2125, 2126], "ζ = 1/4*": [21, 27, 51, 86, 90, 122, 465, 480, 486, 853, 868, 876, 908, 939, 1743, 1787, 2125, 2127], "ζ = 1/2": [45, 52, 79, 83, 85, 104, 417, 429, 484, 862, 867, 888, 909, 941, 1737, 1795, 2122, 2124], "ζ = 3/4*": [60, 67, 68, 86, 88, 90, 379, 400, 473, 869, 870, 896, 915, 942, 1768, 1775, 2119, 2120], "ζ = 1": [43, 54, 74, 81, 87, 102, 367, 396, 465, 871, 872, 898, 918, 942, 1753, 1791, 2116, 2124]}, "(0, 0, ζ)": {"ζ = 0": [0, 0, 0, 83, 99, 128, 485, 488, 499, 848, 870, 874, 911, 937, 1691, 1826, 2125, 2126], "ζ = 1/4*": [17, 17, 37, 82, 99, 123, 472, 479, 485, 852, 869, 878, 912, 939, 1702, 1823, 2124, 2124], "ζ = 1/2": [31, 34, 65, 81, 100, 107, 432, 450, 469, 861, 868, 886, 915, 941, 1727, 1812, 2121, 2124], "ζ = 3/4*": [40, 48, 77, 81, 90, 102, 387, 413, 465, 868, 870, 895, 918, 942, 1747, 1798, 2117, 2124], "ζ = 1": [43, 54, 74, 81, 87, 102, 367, 396, 465, 871, 872, 898, 918, 942, 1753, 1791, 2116, 2124]}}, "density_of_states": {"bin_width_cm-1": 200, "percent_of_modes": [33, 2, 15, 0, 28, 0, 0, 0, 11, 0, 11]}, "mean_frequency_cm-1": 779, "mean_frequency_by_element_cm-1": {"Ba": 81, "Pt": 88, "H": 1126}, "debye_temperature_of_the_mean_frequency_K": 1494, "widest_gap_cm-1": 749, "branch_groups": [{"branches": 6, "range_cm-1": [0, 148], "kinetic_energy_percent": {"Ba": 50, "Pt": 49}}, {"branches": 3, "range_cm-1": [364, 499], "kinetic_energy_percent": {"H": 100}}, {"branches": 3, "range_cm-1": [848, 898], "kinetic_energy_percent": {"H": 100}}, {"branches": 1, "range_cm-1": [907, 918], "kinetic_energy_percent": {"H": 100}}, {"branches": 1, "range_cm-1": [937, 942], "kinetic_energy_percent": {"H": 99}}, {"branches": 2, "range_cm-1": [1691, 1826], "kinetic_energy_percent": {"H": 99}}, {"branches": 2, "range_cm-1": [2116, 2130], "kinetic_energy_percent": {"H": 100}}], "zero_point_energy_meV_per_atom": 144.9, "vibrational_free_energy_meV_per_atom": {"50 K": 144, "100 K": 141, "200 K": 128, "298 K": 111, "600 K": 32, "1000 K": -116}, "vibrational_entropy_J_per_K_mol_atoms": {"50 K": 3.9, "100 K": 8.7, "200 K": 14.9, "298 K": 19.5, "600 K": 30.3, "1000 K": 40.5}, "isochoric_heat_capacity_J_per_K_mol_atoms": {"50 K": 5.7, "100 K": 7.8, "200 K": 10.4, "298 K": 12.9, "600 K": 18.1, "1000 K": 21.4}, "isochoric_specific_heat_at_298_K_J_per_g_K": 0.23, "mean_on_site_force_constant_N_per_m": {"Ba": 65, "Pt": 366, "H": 98}, "rms_displacement_along_one_axis_at_298_K_Å": {"Ba": 0.12, "Pt": 0.109, "H": 0.187}, "rms_displacement_along_one_axis_at_0_K_Å": {"Ba": 0.042, "Pt": 0.037, "H": 0.146}, "rms_displacement_by_axis_at_298_K_Å": {"Ba": {"a": 0.115, "b": 0.134, "c": 0.111}, "Pt": {"a": 0.102, "b": 0.118, "c": 0.107}, "H": {"a": 0.222, "b": 0.173, "c": 0.162}}}, "ground_state": {"method": "r²SCAN", "program": "dft", "energy_above_hull_meV_per_atom": 0, "magnetic_order": "none"}, "notes_on_the_results": {"notes": ["The optical frequencies at Γ are without the shift of the longitudinal modes, which takes none above the highest.", "The zone's boundary is listed only where a wave doubles the cell. The softest mode there has 51% of its kinetic energy on Pt and 48% on Ba. Ba moves furthest."]}, "run_times": {"this_property": ["r²SCAN single point, 31 runs: from 8 s (6 atoms, 256 k-points) to 28 s (12 atoms, 128 k-points) on 4 vCPUs (Intel Xeon), summing to 9.7 min.", "r²SCAN single point, 31 runs (24 atoms, 64 k-points): 13 to 26 s each on 16 vCPUs (Intel Xeon), summing to 8.8 min.", "r²SCAN DFPT permittivity and Born charges with their ground state (6 atoms, 192 k-points, further k-points of its own for the field's response): 20 s on 4 vCPUs (Intel Xeon).", "phonopy, phonon spectrum and thermal properties from given force constants (6 atoms): 2 s on 4 vCPUs (AMD EPYC).", "phonopy, phonon density of states from given force constants (6 atoms): 3 s on 4 vCPUs (AMD EPYC).", "phonopy, phonon dispersion from given force constants (6 atoms): 2 s on 4 vCPUs (AMD EPYC).", "Together these used 3.0 vCPU-hours."]}}